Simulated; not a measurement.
{"formula": "Mn3Fe(PO4)6", "space_group": "R3", "property": "magnetic ground state among collinear orders", "method": {"name": "r²SCAN+U (U = 1.7 eV on Mn and 2.5 eV on Fe)", "program": "dft", "known_error": "On oxides and halides with a U in our tests, it told rightly whether a magnet has a net moment or is an antiferromagnet in 158 of 184, missed measured ordered moments by 0.3 μB on average, and gave an order to 10 of 11 that really have none. Its competing phases and elements may have used any of our builds. Put on one zero, their energies agreed within 0.13 meV per atom in nine of ten, but about one magnetic run in fifty ended in another state."}, "notes": ["The moments are spins alone, and a site's is that within a sphere whose radius is about 0.4 of its atom's shortest bond.", "A label such as Mn1 counts that element's sites, in the structure's order.", "The polarisation is averaged over about 0.1 eV."], "caution": "Some of these results are doubtful; see the notes after them.", "values": {"magnetic_order": "ferromagnetic", "kind_of_order_is_decided_in_this_method": false, "net_moment_μB_per_formula_unit": 11.0, "magnetisation_T": 0.32, "site_moments_μB": {"Mn1": 2.63, "Mn2": 2.56, "Mn3": 2.55, "Fe": 3.56, "O1": -0.13, "O3": -0.04, "O4": -0.06, "O5": -0.1, "O6": -0.06, "O7": -0.05, "O8": -0.07}, "spin_polarisation_at_fermi_level_percent": 97, "whole_band_gap_of_the_insulating_spin_eV": 2.49, "list_of_orders": [{"order": "parallel spins", "energy_meV_per_magnetic_atom": 0}, {"order": "spins opposed in none of the Mn1–Mn2 pairs at 4.55 Å, all of the Fe–Mn3 pairs at 4.60 Å and none of the Fe–Mn1 pairs at 4.75 Å", "energy_meV_per_magnetic_atom": 3.9}, {"order": "spins opposed in all of the Mn1–Mn2 pairs at 4.55 Å, all of the Fe–Mn3 pairs at 4.60 Å and all of the Fe–Mn1 pairs at 4.75 Å", "energy_meV_per_magnetic_atom": 4.1}, {"order": "Fe opposed to Mn (spins opposed in none of the Mn1–Mn2 pairs at 4.55 Å, all of the Fe–Mn3 pairs at 4.60 Å and all of the Fe–Mn1 pairs at 4.75 Å)", "energy_meV_per_magnetic_atom": 19.5}]}, "structure": {"cell": {"a": 8.092, "c": 21.516}, "sites": [["Mn", "3a", 0, 0, 0], ["Mn", "3a", 0, 0, 0.2114], ["Mn", "3a", 0, 0, 0.4919], ["Fe", "3a", 0, 0, 0.7055], ["P", "9b", 0.0016, 0.7171, 0.6018], ["P", "9b", 0.0029, 0.2842, 0.1015], ["O", "9b", -0.0306, 0.8018, 0.2644], ["O", "9b", 0.0941, 0.226, 0.7555], ["O", "9b", 0.0081, 0.8114, 0.54], ["O", "9b", 0.0881, 0.2166, 0.0501], ["O", "9b", 0.2012, 0.7562, 0.3203], ["O", "9b", 0.1419, 0.4734, 0.8307], ["O", "9b", 0.2031, 0.7588, 0.6165], ["O", "9b", 0.1364, 0.4995, 0.106]], "relaxed_in": "r²SCAN+U (U = 1.7 eV on Mn and 2.5 eV on Fe)", "starting_structure": "a calculated one from the Materials Project"}, "ground_state": {"method": "r²SCAN+U", "program": "dft", "energy_above_hull_meV_per_atom": 103}, "notes_on_the_results": {"notes": ["By their coarse meshes of k-points, the list's energies can be several meV off.", "The crystal's relaxation moved far from the starting structure.", "The magnetic order is undecided, since the lowest states are too close to rank with confidence. One of them has a net moment of 1.0 μB per formula unit, and the values are for another.", "This is the lowest state found from 45 collinear starts. The list's distances and energies, per Mn or Fe atom, are from rougher runs with fewer k-points, on the structure relaxed from parallel spins. With the two compared states relaxed and with the full k-points, the best other state (spins opposed in all of the Mn1–Mn2 pairs at 4.55 Å, all of Fe–Mn3 at 4.60 Å and all of Fe–Mn1 at 4.75 Å) lies 1.7 meV per Mn or Fe atom higher. The list leaves out further states, from +9.4 up.", "The Mn ions lie on a symmetry axis and, by a rough count from the net moment, may have their d level partly filled. Uniform strains that split it led to no clearly lower state, but no run started from a Jahn–Teller distortion that alternates from ion to ion. So r²SCAN+U could have missed a gap that needs such a distortion, or an order of the orbitals or charges.", "The electrons with a U may settle in several states, and this is the lowest that a search found in this cell.", "The ground state's Fermi level lies less than 0.1 eV below a gap of about 0.4 eV, with 1 hole between them for every 34 atoms. It is a half-metal, with its gap in the minority spin.", "The crystal comes out as a metal with its U, which suits insulators: a U favours moments, and an order of charges or orbitals that would open a gap can be missed."]}}